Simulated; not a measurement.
{"material": "Fm-3m TbAs(100) on P6₃/mmc Nb₂AlC(0001)", "family": "joints between two conductors", "design": {"substrate": "Nb2AlC", "film": "TbAs", "fit": 1}, "method": "One abrupt interface between two stoichiometric slabs in vacuum, at 0 K, with the film strained to the substrate. Indices are on the axes of each space group's standard setting. Each crystal was relaxed beforehand in r²SCAN+rVV10 in VASP. The learned potential PET-MAD ranked its faces and endings, and with D3 chose the arrangement, and but for magnetic metals and some other magnets set the film's thinning and inner displacements and each slab's far face, which DFT holds as they are. r²SCAN+rVV10 in our DFT code (PAW, 480 eV, dipole correction) relaxed up to 6 Å on each side of the interface, and the same atoms of each slab alone, for up to three pairs of endings. The values are those of the pair with the highest work of separation less the cost of its two cuts, which is the potential's less what the bare slabs gain in DFT.", "check_against_measurements": {"summary": "The works were compared with published values for 30 pairs. The 6 pairs of solid elements, whose values rest on estimated surface energies, were 0.27 J/m² off (root mean square), but the 24 of a metal on a carbide, nitride or boride, mostly measured as liquid drops and then raised by 28% (the median by which the solid metals' calculated surface energies exceed their liquids' measured surface tensions), were 1.3 J/m² too high on average, and their differences hardly beat predicting none (1.15 against 1.26 J/m²). The work functions of 41 faces, nearly all of elements, were 0.31 eV off, and 0.11 eV too low on average. Works between other compounds, and the distance, are unchecked. About a fifth of the library was added after this comparison: most of its magnets, ordered alloys and semimetals, every crystal of over 24 atoms, and those with Pr, Nd or a noble gas.", "properties": {"work of separation": {"bar": "missed, with an error in a change of 1.18 J/m², against a bar of 0.45 and 1.44 for predicting no change", "least_change_taken_as_resolved": "1.45 J/m²"}, "contact potential": {"bar": "missed, with an error in a change of 0.41 eV, against a bar of 0.30 and 0.82 for predicting no change", "least_change_taken_as_resolved": "0.45 eV"}}}, "known_limit": "Where our DFT code holds a lanthanide's 4f shell in the core, it uses pslibrary's PAW files with an added f projector. That projector was set by agreement with VASP, so a repeat in VASP isn't wholly independent.", "warnings": ["The 4f electrons of Tb are held in the core, as for a trivalent atom, by pslibrary's PAW files with an added f projector that was set by agreement with VASP.", "Nothing tests how far the two crystals would react in time, or whether this interface could be grown. Other faces, endings or oxygen contents can give very different values."], "caution": "Some of these results are doubtful; see the notes after them.", "substrate": {"formula": "Nb2AlC", "space_group": "P6_3/mmc", "lattice_lengths_A": [3.097, 3.097, 13.922], "face": "(0001)", "cells_in_the_ending": 1, "outer_planes_before_relaxing": "Nb, C at 1.3 Å, Nb at 2.5 Å", "on_the_relaxed_bare_face": "each element's outermost atom lies at a depth of 0.0 Å for Nb, 1.2 Å for C and 4.7 Å for Al", "bare_work_function_eV": 4.83}, "film": {"formula": "TbAs", "space_group": "Fm-3m", "lattice_lengths_A": [5.824, 5.824, 5.824], "face": "(100)", "cells_in_the_ending": 1, "outer_planes_before_relaxing": "TbAs, TbAs at 2.9 Å", "on_the_relaxed_bare_face": "each element's outermost atom lies at a depth of 0.0 Å for As and 0.2 Å for Tb", "note": "The lattice lengths are the unstrained crystal's, and the bare levels the strained film's.", "bare_work_function_eV": 3.96}, "fit": "6 cells of TbAs(100) on 12 of Nb₂AlC(0001), with [01-3] along [11-20], in 99.7 Å² and 144 atoms; the film is strained by +2.4% and −4.4% in the plane and +0.5% along its normal", "values": {"work_of_separation_J_per_m2": 2.7, "shortest_distance_across_A": 2.66, "contact_potential_eV": -0.86}, "standard_errors": {}, "definitions": {"work_of_separation_J_per_m2": "The energy to part the interface into two relaxed slabs, with the film still strained.", "shortest_distance_across_A": "The shortest distance between an atom of the substrate and one of the film.", "contact_potential_eV": "The film's work function less the substrate's, on the bare faces that join."}, "search": ["the learned potential PET-MAD, with D3's dispersion, relaxed 32 placings of 2 pairs of endings, and has a work of separation of 2.85 J/m² for this one", "Nb₂AlC ends, before relaxing and in one cell of its face, in Nb, C at 1.3 Å, Nb at 2.5 Å", "TbAs ends, before relaxing and in one cell of its face, in TbAs, TbAs at 2.9 Å", "the potential has no spin, and was given Y in place of Tb"], "other_endings": ["in the same DFT with Nb₂AlC ending in Al, Nb at 2.2 Å, which ranks 1.23 J/m² behind: contact potential −0.25 eV and work of separation 1.47 J/m², with a bare work function of 4.21 eV for Nb₂AlC and As–Al nearest across (its joined cell's furthest atom, of As, moved 0.28 Å)"], "bonding": "shortest distance across 2.66 Å (As–Nb, the film's atom first); contacts within 1.17 times their covalent radii and 0.7 Å of both atoms' shortest: As–Nb 14.0 per nm² at 2.66–3.12 Å, Tb–Nb 10.0 per nm² at 3.07–3.57 Å", "structure": {"cell_A": [[-9.29, 0.0, 0.0], [3.097, -10.727, 0.0], [0.0, 0.0, 38.4]], "symbols": "Al Nb C Nb Al Nb C Nb Al Nb C Nb Al Nb C Nb Al Nb C Nb Al Nb C Nb Al Nb C Nb Al Nb C Nb Al Nb C Nb Al Nb C Nb Al Nb C Nb Al Nb C Nb Al Nb C Nb Al Nb C Nb Al Nb C Nb Al Nb C Nb Al Nb C Nb Al Nb C Nb Al Nb C Nb Al Nb C Nb Al Nb C Nb Al Nb C Nb Al Nb C Nb Al Nb C Nb Tb As Tb As Tb As Tb As Tb As Tb As Tb As Tb As Tb As Tb As Tb As Tb As Tb As Tb As Tb As Tb As Tb As Tb As Tb As Tb As Tb As Tb As Tb As Tb As", "substrate_atoms": 96, "positions_from_the_learned_potential_A": [[-4.64, -6.26, 7.68], [-3.1, -7.15, 9.89], [-4.65, -8.04, 11.13], [-4.64, -6.26, 12.38], [-3.1, -7.15, 14.61], [-4.67, -6.27, 16.8], [-4.62, -8.07, 18.08], [-3.11, -7.07, 19.22], [-6.19, -3.58, 7.68], [-4.65, -4.47, 9.89], [-6.19, -5.36, 11.13], [-6.19, -3.58, 12.38], [-4.64, -4.47, 14.61], [-6.2, -3.56, 16.84], [-6.21, -5.38, 18.05], [-4.67, -4.47, 19.27], [-7.74, -0.9, 7.68], [-6.19, -1.79, 9.89], [-7.74, -2.68, 11.13], [-7.74, -0.89, 12.38], [-6.19, -1.79, 14.61], [-7.72, -0.9, 16.89], [-7.72, -2.69, 18.12], [-6.18, -1.78, 19.42], [-1.54, -6.26, 7.68], [-0.0, -7.15, 9.89], [-1.55, -8.04, 11.13], [-1.55, -6.26, 12.38], [0.0, -7.15, 14.61], [-1.54, -6.27, 16.83], [-1.54, -8.02, 18.1], [-0.03, -7.13, 19.49], [-3.09, -3.58, 7.68], [-1.55, -4.47, 9.89], [-3.1, -5.36, 11.13], [-3.1, -3.58, 12.38], [-1.55, -4.47, 14.61], [-3.1, -3.55, 16.81], [-3.15, -5.33, 17.99], [-1.64, -4.5, 19.24], [-4.64, -0.9, 7.68], [-3.1, -1.79, 9.89], [-4.65, -2.68, 11.13], [-4.64, -0.89, 12.38], [-3.1, -1.79, 14.61], [-4.63, -0.88, 16.86], [-4.66, -2.66, 18.08], [-3.07, -1.77, 19.28], [-3.09, -8.94, 7.68], [-1.55, -9.84, 9.89], [-3.1, -10.73, 11.13], [-3.1, -8.94, 12.38], [-1.55, -9.83, 14.61], [-3.09, -8.96, 16.84], [-6.16, -0.0, 18.13], [-1.53, -9.78, 19.31], [1.55, -6.26, 7.68], [-6.19, -7.15, 9.89], [1.55, -8.04, 11.13], [1.55, -6.26, 12.38], [-6.19, -7.15, 14.61], [1.52, -6.29, 16.86], [1.52, -8.07, 18.18], [-6.18, -7.2, 19.26], [0.0, -3.58, 7.68], [-7.74, -4.47, 9.89], [-0.0, -5.36, 11.13], [0.0, -3.58, 12.38], [-7.74, -4.47, 14.61], [0.01, -3.57, 16.85], [-0.03, -5.38, 18.1], [-7.76, -4.5, 19.29], [-1.54, -0.9, 7.68], [-0.0, -1.79, 9.89], [-1.55, -2.68, 11.13], [-1.55, -0.89, 12.38], [0.0, -1.79, 14.61], [-1.52, -0.89, 16.86], [-1.54, -2.69, 18.1], [0.02, -1.88, 19.4], [0.0, -8.94, 7.68], [1.55, -9.84, 9.89], [-0.0, -10.73, 11.13], [0.0, -8.94, 12.38], [1.55, -9.83, 14.61], [0.03, -8.94, 16.88], [0.04, -10.71, 18.13], [1.66, -9.89, 19.41], [-6.19, -8.94, 7.68], [-4.65, -9.84, 9.89], [3.1, -10.73, 11.13], [-6.19, -8.94, 12.38], [-4.64, -9.83, 14.61], [-6.19, -8.97, 16.87], [-9.23, -0.04, 18.17], [-4.57, -9.8, 19.42], [-5.83, -8.74, 30.57], [-2.99, -7.84, 30.72], [-2.99, -7.84, 27.77], [-5.83, -8.74, 27.74], [-5.87, -8.72, 24.86], [-6.56, -6.03, 24.87], [-2.96, -7.97, 22.06], [-6.02, -8.72, 21.51], [-7.38, -3.37, 30.57], [-4.54, -2.48, 30.72], [-4.54, -2.48, 27.77], [-7.38, -3.37, 27.74], [-7.36, -3.35, 24.84], [-8.17, -0.67, 24.9], [-4.43, -2.58, 22.06], [-7.33, -3.23, 21.61], [-1.71, -1.59, 30.57], [-8.15, -0.69, 30.72], [-8.15, -0.69, 27.77], [-1.7, -1.59, 27.74], [-1.71, -1.57, 24.85], [0.59, -9.64, 24.92], [-8.28, -0.61, 22.14], [-1.7, -1.45, 21.56], [-2.22, -10.52, 30.57], [0.62, -9.63, 30.72], [0.62, -9.63, 27.77], [-2.22, -10.52, 27.74], [-2.25, -10.55, 24.85], [-3.03, -7.86, 24.87], [0.36, -9.6, 22.14], [-2.42, -10.69, 21.66], [-0.16, -6.95, 30.57], [-6.61, -6.05, 30.72], [-6.6, -6.06, 27.77], [-0.16, -6.95, 27.74], [-0.16, -6.93, 24.88], [-0.91, -4.23, 24.88], [-6.64, -5.98, 22.06], [-0.13, -6.9, 22.12], [-3.77, -5.16, 30.57], [-0.93, -4.27, 30.72], [-0.93, -4.27, 27.77], [-3.77, -5.16, 27.74], [-3.72, -5.17, 24.85], [-4.53, -2.5, 24.86], [-0.73, -4.18, 22.07], [-3.44, -5.25, 21.48]], "relaxed_positions_A": [[-4.64, -6.26, 7.68], [-3.1, -7.15, 9.89], [-4.65, -8.04, 11.13], [-4.64, -6.26, 12.38], [-3.1, -7.15, 14.61], [-4.68, -6.25, 16.81], [-4.63, -8.05, 18.06], [-3.12, -7.08, 19.22], [-6.19, -3.58, 7.68], [-4.65, -4.47, 9.89], [-6.19, -5.36, 11.13], [-6.19, -3.58, 12.38], [-4.64, -4.47, 14.61], [-6.22, -3.55, 16.86], [-6.22, -5.36, 18.07], [-4.68, -4.47, 19.27], [-7.74, -0.9, 7.68], [-6.19, -1.79, 9.89], [-7.74, -2.68, 11.13], [-7.74, -0.89, 12.38], [-6.19, -1.79, 14.61], [-7.72, -0.89, 16.91], [-7.73, -2.69, 18.15], [-6.18, -1.79, 19.45], [-1.54, -6.26, 7.68], [-0.0, -7.15, 9.89], [-1.55, -8.04, 11.13], [-1.55, -6.26, 12.38], [0.0, -7.15, 14.61], [-1.54, -6.26, 16.84], [-1.55, -8.02, 18.12], [-0.04, -7.14, 19.49], [-3.09, -3.58, 7.68], [-1.55, -4.47, 9.89], [-3.1, -5.36, 11.13], [-3.1, -3.58, 12.38], [-1.55, -4.47, 14.61], [-3.11, -3.54, 16.82], [-3.16, -5.33, 17.99], [-1.65, -4.5, 19.24], [-4.64, -0.9, 7.68], [-3.1, -1.79, 9.89], [-4.65, -2.68, 11.13], [-4.64, -0.89, 12.38], [-3.1, -1.79, 14.61], [-4.65, -0.87, 16.87], [-4.66, -2.66, 18.1], [-3.09, -1.77, 19.28], [-3.09, -8.94, 7.68], [-1.55, -9.84, 9.89], [-3.1, -10.73, 11.13], [-3.1, -8.94, 12.38], [-1.55, -9.83, 14.61], [-3.08, -8.94, 16.85], [-6.17, 0.0, 18.14], [-1.55, -9.79, 19.34], [1.55, -6.26, 7.68], [-6.19, -7.15, 9.89], [1.55, -8.04, 11.13], [1.55, -6.26, 12.38], [-6.19, -7.15, 14.61], [1.51, -6.27, 16.87], [1.53, -8.06, 18.19], [-6.18, -7.19, 19.26], [0.0, -3.58, 7.68], [-7.74, -4.47, 9.89], [-0.0, -5.36, 11.13], [0.0, -3.58, 12.38], [-7.74, -4.47, 14.61], [-0.0, -3.57, 16.87], [-0.03, -5.37, 18.14], [-7.76, -4.51, 19.33], [-1.54, -0.9, 7.68], [-0.0, -1.79, 9.89], [-1.55, -2.68, 11.13], [-1.55, -0.89, 12.38], [0.0, -1.79, 14.61], [-1.54, -0.87, 16.86], [-1.57, -2.68, 18.09], [-0.01, -1.85, 19.34], [0.0, -8.94, 7.68], [1.55, -9.84, 9.89], [-0.0, -10.73, 11.13], [0.0, -8.94, 12.38], [1.55, -9.83, 14.61], [0.02, -8.93, 16.91], [0.01, -10.71, 18.14], [1.64, -9.9, 19.4], [-6.19, -8.94, 7.68], [-4.65, -9.84, 9.89], [3.1, -10.73, 11.13], [-6.19, -8.94, 12.38], [-4.64, -9.83, 14.61], [-6.2, -8.95, 16.86], [-9.25, -0.02, 18.13], [-4.61, -9.81, 19.34], [-5.79, -8.76, 30.67], [-2.95, -7.86, 30.82], [-2.95, -7.86, 27.87], [-5.79, -8.76, 27.84], [-5.82, -8.75, 25.01], [-6.52, -6.06, 24.95], [-2.87, -8.0, 22.14], [-5.98, -8.76, 21.46], [-7.34, -3.39, 30.67], [-4.5, -2.5, 30.82], [-4.5, -2.5, 27.87], [-7.34, -3.39, 27.84], [-7.31, -3.38, 24.95], [-8.14, -0.7, 24.97], [-4.39, -2.66, 22.13], [-7.22, -3.29, 21.73], [-1.66, -1.6, 30.67], [-8.11, -0.71, 30.82], [-8.11, -0.71, 27.87], [-1.66, -1.6, 27.84], [-1.67, -1.59, 25.0], [0.64, -9.66, 25.0], [-8.2, -0.64, 22.17], [-1.63, -1.45, 21.53], [-2.18, -10.54, 30.67], [0.66, -9.65, 30.82], [0.66, -9.65, 27.87], [-2.18, -10.54, 27.84], [-2.2, -10.58, 24.95], [-2.99, -7.89, 24.95], [0.41, -9.61, 22.21], [-2.3, -10.74, 21.78], [-0.11, -6.97, 30.67], [-6.56, -6.07, 30.82], [-6.56, -6.07, 27.87], [-0.11, -6.97, 27.84], [-0.11, -6.95, 24.96], [-0.87, -4.25, 24.96], [-6.63, -6.03, 22.13], [-0.1, -6.91, 22.15], [-3.73, -5.18, 30.67], [-0.89, -4.29, 30.82], [-0.88, -4.29, 27.87], [-3.73, -5.18, 27.84], [-3.69, -5.2, 25.0], [-4.47, -2.53, 24.95], [-0.67, -4.18, 22.15], [-3.41, -5.3, 21.45]], "largest_force_eV_per_A": 0.052}, "notes_on_the_results": {"warnings": ["TbAs has few states at its Fermi level, which its faces, strain or doping can therefore move, and it's calculated without spin–orbit coupling."]}, "run_times": ["structure search with the learned potential PET-MAD and D3 (144 atoms): 125 s on 16 vCPUs (Intel Xeon).", "r²SCAN+rVV10 relaxation of a slab in our DFT code, 5 runs (48 to 144 atoms): 16 to 278 s each on 16 vCPUs (AMD EPYC).", "r²SCAN+rVV10 single point of a slab in our DFT code, 4 runs (96 to 144 atoms): 121 to 494 s each on 60 vCPUs (AMD EPYC, Intel Xeon).", "r²SCAN+rVV10 single point of a slab in our DFT code (48 atoms): 79 s on 16 vCPUs (AMD EPYC)."]}